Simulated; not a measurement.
{"formula": "Cs3Co(NO2)6", "space_group": "Fm-3", "property": "surface energy and band edges", "of": {"face": "(1 1 1)", "termination": "half a plane of Cs, with 3 O at 1.14 Å beneath it as cut"}, "method": {"name": "r²SCAN+U (U = 2.3 eV on Co) on a slab, with HSE06 for the band edges that are marked so", "program": "dft", "known_error": "In our tests on ten faces, ionisation energies were on average 0.4 eV off in HSE06 and 0.8 in r²SCAN, and up to 1.1 and 1.7 too low (MgO), and seven faces' affinities 0.3 and 0.4 eV off on average, and up to 0.9 and 1.2; the surface energy is untested. No slab in those tests had a U."}, "notes": ["The band edges are the crystal's own, and leave out the face's states in the gap.", "The cut leaves half of one plane on each side, and a face that ends in a whole plane can have very different values.", "The cut breaks 22.0 Cs–O (3.23 to 3.31 Å) bonds per nm², for the two new faces together.", "With a U, the d or f electrons at a face may have several states, and no other was sought.", "The slab is bare and stoichiometric. A learned potential (PET-OMat) chose its cut and starting positions, from which r²SCAN+U relaxed it, with its middle held. A reconstruction may have been missed.", "The remaining notes are on the crystal's structure and ground state.", "In a compound of low-spin Fe, Co or Ni without moments, the gap in r²SCAN+U can be too wide as well as too narrow."], "caution": "Some of these results are doubtful; see the notes after them.", "values": {"surface_energy_J_per_m2": 0.21, "ionisation_energy_eV": 5.43, "electron_affinity_eV": 2.22, "ionisation_energy_hse06_eV": 6.33, "electron_affinity_hse06_eV": 1.8, "gap_at_face_eV": 3.04, "filled_surface_states_above_valence_top_eV": 0.17, "tensile_surface_stress_averaged_over_directions_N_per_m": 0.1, "outer_atoms_move_out_from_slab_middle_A": {"Cs": -0.1}}, "structure": {"cell": {"a": 11.222}, "sites": [["Cs", "4a", 0, 0, 0], ["Cs", "8c", 0.25, 0.25, 0.25], ["Co", "4b", 0.5, 0.5, 0.5], ["N", "24e", 0.3262, 0, 0], ["O", "48h", 0, 0.0953, 0.2712]], "relaxed_in": "r²SCAN+U (U = 2.3 eV on Co)", "starting_structure": "a calculated one from the Materials Cloud three-dimensional crystals database, as copied in the data set Massive Atomic Diversity", "slab": {"atoms": 132, "thickness_A": 19.4, "surface_cell": {"a": 7.94, "b": 13.74, "gamma": 90.0}}}, "ground_state": {"method": "r²SCAN+U", "program": "dft", "energy_above_hull_meV_per_atom": 93, "magnetic_order": "none"}, "notes_on_the_results": {"notes": ["Those differ slightly, which adds to the error of any difference between the runs, and can by itself fail a check.", "The band edges in HSE06 rest on its gap for the crystal, of 4.53 eV. If this gap lies between the filled and the empty d levels of Co, HSE06 may overstate it, since in pyrite it sets such levels over 1 eV farther apart than GW does (Zhang and Jiang, 2021, Front. Chem. 9, 747972).", "Another cut of this face, which the learned potential puts about as low or lower, wasn't calculated to the end or failed a check."]}, "run_times": {"this_property": ["The learned potential PET-OMat, first guess at the structure, which DFT may not use (22 atoms): 12 s on 4 vCPUs (AMD EPYC).", "The learned potential PET-OMat, screening and relaxations of candidate slabs, 4 runs: from 3.7 min (at most 128 atoms, 1 face) to 8.4 min (at most 128 atoms, 8 faces) on 16 vCPUs, summing to 25 min.", "r²SCAN+U relaxation in a fixed cell, 6 runs (cell with vacuum): from 29 s (66 atoms, 9 k-points, 5 steps) to 82 s (132 atoms, 6 k-points, 5 steps) on 16 vCPUs, summing to 5.5 min.", "r²SCAN+U single point, 10 runs: from 12 s (44 atoms, 24 k-points) to 58 s (22 atoms, 539 k-points) on 16 vCPUs, summing to 4.9 min.", "r²SCAN+U single point, 4 runs: from 18 s (22 atoms, 45 k-points) to 38 s (44 atoms, 4 k-points, cell with vacuum) on 4 vCPUs (Intel Xeon), summing to 96 s.", "r²SCAN+U single point with band energies, 3 runs (cell with vacuum): from 47 s (66 atoms, 9 k-points, bands at 20 k-points) to 2.1 min (132 atoms, 6 k-points, bands at 17 k-points) on 16 vCPUs (AMD EPYC), summing to 4.3 min.", "r²SCAN+U single point with band energies, 2 runs (22 atoms, bands at 1 k-point): 7 s (16 k-points) and 8 s (3×3×3 k-mesh) on 4 vCPUs (Intel Xeon).", "HSE06 single point with band energies (22 atoms, 16 k-points, bands at 1 k-point): 8 s on 16 vCPUs (Intel Xeon).", "HSE06 single point, 3 runs (cell with vacuum): from 84 s (88 atoms, 2 k-points) to 2.0 min (44 atoms, 4 k-points) on 16 vCPUs, summing to 4.8 min.", "r²SCAN+U single point, 2 runs (66 atoms, cell with vacuum): 4.5 min (9 k-points) and 4.9 min (49 k-points) on 16 vCPUs (AMD EPYC).", "Together these used 15 vCPU-hours.", "These runs were for 4 cuts of its faces together."]}}